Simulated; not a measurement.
{"formula": "Sr2Mg3", "space_group": "Cmce", "property": "orbital make-up of the electronic states", "method": {"name": "r²SCAN, with Löwdin's projections of the states", "program": "our DFT code", "known_error": "In our tests on 61 crystals, our DFT code and VASP agreed within 0.05 eV on a centre and 1 point on a share nine times in ten, but another choice of orbitals often changes a share by 10 to 60% of itself, and typically moves a centre by 0.1 eV, or by 0.3 for an early metal's d and 0.7 for a metal's p."}, "notes": ["Our DFT code projects the states on free atoms' orbitals, made orthogonal by Löwdin's method, and our own script averages over energy, so counts and shares are approximate.", "Densities of states are of both spins, and are converged to about 5%, except beside narrow peaks and in dips. Those at the Fermi level are averaged over about 0.1 eV, so beside a steep edge they take in its tail.", "The empty d shell of Sr is projected on for the shares, and not for the counts.", "The d shell of Sr is wide enough to take in part of the neighbours' states, so its weight at the Fermi level can be too high."], "caution": "Some of these results are doubtful; see the notes after them.", "structure": {"cell": {"a": 6.323, "b": 11.926, "c": 9.472}, "sites": [["Sr", "8f", 0, 0.1599, 0.4031], ["Mg", "4a", 0, 0, 0], ["Mg", "8e", 0.25, 0.4084, 0.25]], "relaxed_in": "r²SCAN", "starting_structure": "a calculated one from the Alexandria database"}, "values": {"states_at_the_fermi_level_per_eV_per_atom": 0.74, "mean_states_per_eV_per_atom_in_ranges_from_the_fermi_level": {"−1.5 to 0 eV": 0.59, "−0.3 to 0 eV": 0.8, "0 to 0.3 eV": 0.8, "0 to 1.5 eV": 0.83}, "shares_at_the_fermi_level_percent": {"Sr 4d": 53, "the rest": 47}, "states_at_the_fermi_level_per_eV_per_atom_of_its_element": {"Sr 4d": 0.99}}, "ground_state": {"method": "r²SCAN", "program": "our DFT code", "energy_above_hull_meV_per_atom": 65, "magnetic_order": "none"}, "notes_on_the_results": {"notes": ["This analysis names no shell of its elements.", "Within 1.5 eV of the Fermi level the density of states, per eV and atom and averaged over about 0.1 eV, is highest (0.94) at +0.75 eV. Within 1.5 eV of the Fermi level it is lowest (0.46) at −1.20 eV.", "The rest of the states lies in shells that aren't named, such as most elements' outer s, or in no orbital, as between the atoms. At the Fermi level it is so large that the named shells are a poor description. Most metals' empty p shells aren't projected on, so their neighbours' counts and shares take in part of that weight."]}, "run_times": {"this_property": ["Our DFT code, r²SCAN single point with density of states (10 atoms, 196 k-points, 1,008-point k-mesh for the density of states): 28 s on 16 vCPUs (Intel Xeon)."]}}